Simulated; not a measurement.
{"formula": "LiBeInBr4", "space_group": "P2_1/m", "property": "effective masses", "method": {"name": "r²SCAN+rVV10 without spin–orbit coupling or phonons, as the bare bands' conductivity masses, averaged over each edge's carriers at 300 K", "program": "The DFT code and BoltzTraP2 26.3.1", "known_error": "In our tests against HSE06 with spin–orbit coupling, r²SCAN's mean masses were 8% off for the electrons of 12 semiconductors and 13% off for the holes of nine, which were mostly too light."}, "notes": ["A carrier's mass is the harmonic mean over directions.", "The distance to the next band is the least at one k-point, among the states within 0.1 eV of the edge.", "Spin–orbit coupling on its heavy atoms can change the masses markedly.", "Coordinates of k are in the reciprocal axes of the conventional cell.", "The remaining notes are on the crystal's structure and ground state.", "The gap of a halide in r²SCAN+rVV10 is typically 25 to 35% too narrow, by our tests."], "caution": "Some of these results are doubtful; see the notes after them.", "values": {"electron_mass_mₑ": 1.0, "electron_masses_by_direction_mₑ": {"at 6° from c": 0.69, "along b": 0.76, "at 6° from the normal to the bc plane": 5.0}, "electron_density_of_states_mass_mₑ": 3.7, "effective_density_of_conduction_states_at_300_K_per_cm3": 1.8e+20, "conduction_bottom_at": "near k = (0.35, 0.41, 0.02)", "distance_to_the_next_conduction_band_eV": 0.0, "hole_mass_mₑ": 1.0, "hole_masses_by_direction_mₑ": {"at 7° from the normal to the ab plane": 0.63, "along b": 1.5, "at 7° from a": 1.6}, "hole_density_of_states_mass_mₑ": 1.7, "effective_density_of_valence_states_at_300_K_per_cm3": 5.7e+19, "valence_top_at": "near k = (0, 0.3, 0.5)", "distance_to_the_next_valence_band_eV": 0.0}, "structure": {"cell": {"a": 6.213, "b": 7.197, "c": 8.752, "beta": 107.89}, "sites": [["Li", "2e", 0.2233, 0.25, 0.3835], ["Be", "2e", 0.6923, 0.25, 0.3129], ["In", "2e", 0.2703, 0.25, 0.9196], ["Br", "2e", 0.8606, 0.25, 0.1246], ["Br", "2e", 0.9487, 0.25, 0.5462], ["Br", "4f", 0.468, 0.0083, 0.2788]], "relaxed_in": "r²SCAN+rVV10", "starting_structure": "a calculated one from the Alexandria database"}, "ground_state": {"method": "r²SCAN+rVV10", "program": "dft", "energy_above_hull_meV_per_atom": 34, "magnetic_order": "none"}, "notes_on_the_results": {"notes": ["The conduction band comes within 0.02 eV of its bottom at a point near k = (0.08, 0, −0.02) too.", "HSE06 puts the conduction bottom near k = (0.34, 0.47, 0.02), so the electrons' masses may differ from these.", "The remaining notes are on the crystal's structure and ground state.", "The crystal's relaxation moved far from the starting structure."]}, "run_times": {"this_property": ["r²SCAN+rVV10 single point with band energies, 6 runs (14 atoms, 24 k-points): from 10 s (bands at 48 k-points) to 35 s (bands at 283 k-points) on 16 vCPUs (Intel Xeon), summing to 1.9 min.", "r²SCAN+rVV10 single point with band energies (14 atoms, 24 k-points, bands at 2 k-points): 11 s on 4 vCPUs (Intel Xeon).", "BoltzTraP2, band interpolation and Boltzmann transport (14 atoms, 5 bands, 801 irreducible k-points): 33 s on 4 vCPUs (AMD EPYC).", "Together these used 33 vCPU-minutes."]}}